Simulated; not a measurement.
{"title": "A matched pair for the selective deposition of Ru: Ru(tmm)(CO)₃, with no inhibitor, on H-terminated Si and on SiO₂", "precursor": "Ru(tmm)(CO)₃ [tricarbonyl(trimethylenemethane)ruthenium]", "co-reactant": "H₂ [hydrogen]", "series": ["Selective deposition: Ru(tmm)(CO)₃ [tricarbonyl(trimethylenemethane)ruthenium], with no inhibitor, on two surfaces. The first is each member in turn, and the second is amorphous SiO₂ with 4.1 OH per nm²", "Selective deposition: each precursor, with no inhibitor, on two surfaces. The first is Si(100)-(2×1), with one H on each dimer atom, and the second is amorphous SiO₂ with 4.1 OH per nm²"], "method": "Plane-wave PAW DFT, on periodic slabs. Learned potentials quenched any glass and proposed the poses and paths, and r²SCAN+rVV10 refined the lowest, so it gives the structures, bond lengths and charges. The other functionals' energies are single points on those structures, with hybrids only where the slab has a gap. A lower pose or path may exist, and only a few sorts of first reaction were searched.", "known_errors": "Such calculations failed our test of whether they predict a measured selectivity. A kinetic rule, which we fixed beforehand, turned their energies into a call of growth on one surface, on the other, or with no selectivity. It was right for 22 of 50 published cases (44%), where always saying “no selectivity” is right for 25. Of the 25 selective cases it got 6 and had 3 backwards, and it called 9 of the other 25 selective. Where all the functionals agreed it was right for 19 of 38. On 24 further cases it got 11, as does that same guess. This tests the slabs, the energies and that rule together, and says nothing of any one energy's accuracy. The simpler comparisons of rates that are given here weren't tested themselves, and neither they nor the methods' agreement should be read as a forecast of whether or where a film grows. Each surface is one small, ideal patch, which is taken to stay as it is. A rate is that of the most reactive site that was found, however scarce, so a face with few such sites can seem as reactive as one with many. Steps, grain boundaries, dirt, later reactions, the precursor's decomposition in the gas and the growth of nuclei are left out, so a ratio of first steps' rates isn't a film's selectivity. This method's transition states missed our check against measurements: r²SCAN+rVV10 put 18 of 19, mostly of small molecules on silicon and metals, lower against the gas than experiments do, and was off by 0.38 eV on average (76% of their mean size, or 3.7 decades in a rate at 250 °C), and rev-vdW-DF2 by 0.30 eV (59%). A second check judged r²SCAN+rVV10's mean errors by pass marks that we fixed beforehand. Its measurements are mostly of small molecules, and its desorptions mostly of weakly bound ones, near 200 K. The 55 free-energy barriers to desorption from metals were 22% off, mostly too high, which passes, but is no better than guessing one value for all (rev-vdW-DF2 was 30% off, mostly too low, and misses). Without Au and Ag r²SCAN+rVV10's error is 32%, which would miss. The 31 on bare oxides and graphite were 18% off, which passes (rev-vdW-DF2 was 29% off, and misses). The 20 prefactors of desorption were 1.5 decades off, mostly too high, which only just passes, but is no better than guessing one value for all. The 16 free-energy barriers to a first reaction on metals were 26% off, mostly too low, which misses (rev-vdW-DF2 was 26% off, mostly too low, and misses). The 14 free-energy barriers to a layer's decomposition on metals were 51% off, mostly too high, which misses, and is no better than guessing one value for all (rev-vdW-DF2 was 50% off, and misses). The worst was four times too high, in a perfect layer that left its fragments no free site, and 3 more layers gave no value. The 10 chances that a precursor reacts at a collision were 4.2 decades off, too high in 8, which misses, and is no better than guessing one value for all (rev-vdW-DF2 was 4.0 decades off, too high in 8, and misses). About half of those references are our estimates from the dose that saturates a face, whereas the calculation is for its best site. The 12 chances that H₂ or CH₄ reacts at a collision with a metal were 1.6 decades off, too high in 12, which passes (rev-vdW-DF2 was 1.0 decades off, too high in 10, and passes). The 43 full layers' densities were 27% off, which misses. On metals the outcome was right for 42 of 43 molecules that react on heating, and 18 of 27 that leave whole, which misses. Another 5 of its slowest cases hadn't ended. No rate was checked for a precursor of Mo, Ru or Hf, on a native oxide, or for any precursor on a layer. Our H-terminated Si(100) is taken to keep all its H, but a dimer's loss of H₂ costs only 2.2 eV on average in r²SCAN+rVV10. So a hot face has some bare dimers, whose reactions are left out, and can outweigh those that are given. The SiO₂ slab isn't in its lowest form. The values here count from the slab as it was prepared, unless they say otherwise.", "definitions": "Energies are electronic ones, in eV, with no zero-point term. A binding energy, a top and a reaction energy count from the surface and the molecule apart, and are negative where they lie lower. A reaction's top is its highest saddle, or what stands in for one, and its products may lie higher still. Its barrier is that top above the whole molecule's bound state, as it's given. No barrier was searched between that state and the gas or a path's start, so the desorption barrier is taken as the binding's size. A reaction's values are those of the site where its path was followed, and its product may lie lower at another. A table of the fastest reaction's rates takes each method's own fastest at each temperature. A star marks what is bound to the surface, and ·H a molecule or ligand that has taken up a hydrogen.", "rates": {"about": "Rates are by transition-state theory, from each named method's energies on r²SCAN+rVV10's structures, with a value for each temperature. The spread is the range of the methods' logarithms. rev-vdW-DF2 and optB88-vdW are close kin, so their agreement shows little. Gases are ideal, with their translation, rigid rotation, symmetry number and spin. Calculated vibrations are r²SCAN+rVV10's harmonic ones, of the whole molecule and of the surface's light atoms that it engages. A small imaginary one counts as real, and any under 50 cm⁻¹ is raised to that. Estimated vibrations come from a rule of ours, which turns a gas's rigid motions into soft vibrations and is fitted to calculated ones, so their prefactors are only typical ones. On 919 calculated states, most of them outside that fit, it misses the free energy's thermal part by 12% on average (about 13-fold in a rate at 280 °C), and by far more with bulky ligands, so it's shifted to match a like calculated state where there is one. Where H₂ meets a precursor's fragment, the estimate for a top or an added product is instead the median of the like calculated ones, which misses those by 7% on average. Every site is taken to cover 0.2 nm², to match the calculated one, to ignore its neighbours and to trap each molecule that strikes it while it's empty. Desorption follows from that by detailed balance. “At once” marks a constant over kT/h, about 10¹³ s⁻¹, where this theory fails and no spread is given. A reaction's rate is how fast an unreacted site is converted for good, if that were its only reaction. A product can fall back until its by-product leaves, or until a further step uses it up, which is assumed to take a second. Only the time that a site spends unreacted is counted, so a rate can exceed that step's. The rate includes the wait for a molecule, so it can't exceed the collisions, and methods that all reach that limit may still differ on the barrier. Tunnelling, other conformers and a weakly bound molecule's free gliding are left out, so the spread isn't the whole error. These are single steps on an ideal face, and not rates of growth.", "celsius": [150, 250, 350], "pressures_Pa": {"co-reactant": 100}}, "surfaces": {"H-terminated Si": {"is": "Si(100)-(2×1), with one H on each dimer atom", "note": "This is the flat monohydride, whereas a wafer that was last cleaned in HF is rougher and richer in H.", "slab's_band_edges_from_the_vacuum_eV": {"r²SCAN+rVV10": {"highest_filled": -5.24, "lowest_empty": -3.56}, "HSE06-D3(BJ)": {"highest_filled": -5.49, "lowest_empty": -3.37}}}, "SiO₂": {"is": "amorphous SiO₂ with 4.1 OH per nm²", "note": "This is one patch of 1.5 nm² of one glass, whose sites differ from each other and from other patches'. It has strained small rings, and hollows about 5 Å deep.", "its_form_here": "These are the values of another form of the surface, 0.02 eV below the prepared one in r²SCAN+rVV10, to which it relaxed once a molecule was taken off.", "slab's_band_edges_from_the_vacuum_eV": {"r²SCAN+rVV10": {"highest_filled": -7.92, "lowest_empty": -1.73}, "HSE06-D3(BJ)": {"highest_filled": -8.86, "lowest_empty": -1.55}}}}, "precursor_on_the_clean_surfaces": {"H-terminated Si": {"whole_molecule": {"held_by": "no bond or hydrogen bond, going by distances", "shortest_distances_Å": {"its C to the face's H": 2.86}, "binding_energy_eV": {"r²SCAN+rVV10": -0.39, "rev-vdW-DF2": -0.35, "optB88-vdW": -0.52, "HSE06-D3(BJ)": -0.49, "ωB97M-V": -0.49, "spread": "0.17 eV (44%)"}, "vibrations": "calculated", "desorption": {"log10_rate_constant_per_second": {"r²SCAN+rVV10": ["at once", "at once", "at once"], "rev-vdW-DF2": ["at once", "at once", "at once"], "optB88-vdW": [12.1, 13.0, "at once"], "HSE06-D3(BJ)": [12.4, "at once", "at once"], "ωB97M-V": [12.4, "at once", "at once"]}}}, "fastest_reaction_by_r²SCAN+rVV10_at_250_C": {"equation": "Si–H* + Ru(tmm)(CO)₃ → Si–Ru(CO)₃(tmm·H)*", "doubts": ["Some of these results are doubtful; see the notes after them."], "sort": "addition of the face's Si–H to its tmm ligand and its Ru", "lengths_at_its_top_Å": {"Si–H, parting": 1.78, "H–C, forming": 1.44, "Ru–Si, forming": 3.74}, "barrier_eV": {"rev-vdW-DF2": 1.53, "optB88-vdW": 1.59, "HSE06-D3(BJ)": 1.59, "ωB97M-V": 1.9}, "reaction_energy_eV": {"r²SCAN+rVV10": -1.5, "rev-vdW-DF2": -1.38, "optB88-vdW": -1.55, "HSE06-D3(BJ)": -1.73, "ωB97M-V": -1.71, "spread": "0.35 eV (23%)"}, "vibrations": "calculated and estimated", "log10_prefactor_per_second_at_250_C": 13.8, "notes_on_the_results": {"doubts": ["A constrained structure stands in for its transition state, so its rate is rough.", "Its reaction energy is that of a lower form of the product, to which no way was calculated."]}}, "other_reactions": [{"equation": "Ru(tmm)(CO)₃ → Ru(tmm)(CO)₂* + CO", "r²SCAN+rVV10": {"reaction_energy_with_the_by_product_in_the_gas_eV": 0.59}}]}, "SiO₂": {"cell": "1.45 nm², 101 atoms before the gas, 1×1 k-points and 540 eV", "whole_molecule": {"held_by": "1 hydrogen bond between its O and the face's H", "shortest_distances_Å": {"its O to the face's H": 2.04}, "bader_charge_of_the_bound_molecule_e": 0.04, "binding_energy_eV": {"rev-vdW-DF2": -0.73, "optB88-vdW": -1.06, "HSE06-D3(BJ)": -0.93, "ωB97M-V": -0.89}, "vibrations": "calculated", "desorption": {"log10_prefactor_per_second_at_250_C": 17.6, "log10_rate_constant_per_second": {"r²SCAN+rVV10": [8.8, 10.5, 11.6], "rev-vdW-DF2": [10.3, 11.7, 12.7], "optB88-vdW": [6.3, 8.5, 9.9], "HSE06-D3(BJ)": [7.9, 9.8, 11.0], "ωB97M-V": [8.4, 10.2, 11.4], "spread": [4.0, 3.2, 2.8]}}}, "fastest_reaction_by_r²SCAN+rVV10_at_250_C": {"equation": "O–H* + Ru(tmm)(CO)₃ → O–Ru(CO)₃(tmm·H)*", "doubts": ["Some of these results are doubtful; see the notes after them."], "sort": "addition of the face's O–H to its tmm ligand and its Ru", "lengths_at_its_top_Å": {"O–H, parting": 1.51, "H–C, forming": 1.3, "Ru–O, forming": 3.41}, "bader_charge_of_the_gas's_atoms_at_its_end_e": 0.73, "barrier_eV": {"r²SCAN+rVV10": 1.03, "rev-vdW-DF2": 0.96, "optB88-vdW": 0.96, "HSE06-D3(BJ)": 1.05, "ωB97M-V": 1.02, "spread": "0.09 eV (9%)"}, "reaction_energy_eV": {"r²SCAN+rVV10": -1.23, "rev-vdW-DF2": -1.05, "optB88-vdW": -1.39, "ωB97M-V": -1.33}, "vibrations": "calculated", "log10_prefactor_per_second_at_250_C": 12.0, "notes_on_the_results": {"doubts": ["By r²SCAN+rVV10 at 250 °C its product mostly falls back, so its rate rests on the assumed further step, and would be higher if that is quicker.", "Its reaction energy is that of a lower form of the product, to which no way was calculated."]}}, "other_reactions": [{"equation": "Ru(tmm)(CO)₃ → Ru(tmm)(CO)₂* + CO", "doubts": ["Some of these results are doubtful; see the notes after them."], "r²SCAN+rVV10": {"reaction_energy_with_the_by_product_in_the_gas_eV": 0.93}, "notes_on_the_results": {"doubts": ["Its saddle is very loose, or another motion's."]}}]}}, "co_reactant_on_the_clean_surface": {"H-terminated Si": {"whole_molecule": {"held_by": "no bond or hydrogen bond, going by distances", "shortest_distances_Å": {"its H to the face's H": 2.64}, "binding_energy_eV": {"r²SCAN+rVV10": -0.04, "rev-vdW-DF2": -0.05, "optB88-vdW": -0.07, "HSE06-D3(BJ)": -0.08, "ωB97M-V": -0.08, "spread": "0.04 eV"}, "vibrations": "calculated", "desorption": {"log10_prefactor_per_second_at_250_C": 12.4, "log10_rate_constant_per_second": {"r²SCAN+rVV10": ["at once", 12.9, 12.8], "rev-vdW-DF2": [12.8, 12.8, 12.7], "optB88-vdW": [12.6, 12.6, 12.6], "HSE06-D3(BJ)": [12.5, 12.5, 12.4], "ωB97M-V": [12.5, 12.5, 12.5], "spread": [null, 0.4, 0.4]}}}, "fastest_reaction_by_r²SCAN+rVV10_at_250_C": {"equation": "H₂ → H* + H*, opening one of the face's Si–Si bonds", "sort": "scission of its H–H bond", "lengths_at_its_top_Å": {"H–H, parting": 0.88, "Si–Si, parting": 3.15, "H–Si, forming": 1.79}, "barrier_eV": {"r²SCAN+rVV10": 2.54, "rev-vdW-DF2": 2.47, "optB88-vdW": 2.51, "HSE06-D3(BJ)": 2.5, "ωB97M-V": 2.72, "spread": "0.25 eV (10%)"}, "top_eV": {"r²SCAN+rVV10": 2.5, "rev-vdW-DF2": 2.42, "optB88-vdW": 2.44, "HSE06-D3(BJ)": 2.42, "ωB97M-V": 2.64, "spread": "0.22 eV (9%)"}, "reaction_energy_eV": {"r²SCAN+rVV10": -0.21, "rev-vdW-DF2": -0.17, "optB88-vdW": -0.25, "HSE06-D3(BJ)": -0.23, "ωB97M-V": -0.33, "spread": "0.16 eV (76%)"}, "vibrations": "calculated", "log10_prefactor_per_second_at_250_C": 10.6}, "log10_rate_of_the_fastest_reaction_per_site_per_second": {"r²SCAN+rVV10": [-25.9, -20.1, -16.2], "rev-vdW-DF2": [-24.8, -19.3, -15.5], "optB88-vdW": [-25.2, -19.5, -15.7], "HSE06-D3(BJ)": [-24.8, -19.3, -15.5], "ωB97M-V": [-27.5, -21.5, -17.3], "spread": [2.7, 2.2, 1.8]}}}, "co_reactant_on_what_the_precursor_leaves_at_250_C": {"H-terminated Si": {"whole_molecule": {"held_by": "no bond or hydrogen bond, going by distances", "shortest_distances_Å": {"its H to the face's C": 3.09}, "binding_energy_eV": {"r²SCAN+rVV10": -0.04, "rev-vdW-DF2": -0.04, "optB88-vdW": -0.05, "HSE06-D3(BJ)": -0.05, "spread": "0.01 eV"}, "vibrations": "calculated", "desorption": {"log10_prefactor_per_second_at_250_C": 11.8, "log10_rate_constant_per_second": {"r²SCAN+rVV10": [12.4, 12.3, 12.2], "rev-vdW-DF2": [12.4, 12.3, 12.2], "optB88-vdW": [12.3, 12.2, 12.1], "HSE06-D3(BJ)": [12.3, 12.2, 12.1], "spread": [0.1, 0.1, 0.1]}}}, "fastest_reaction_by_r²SCAN+rVV10_at_250_C": {"equation": "Ru(CO)₃(tmm·H)* + H₂ → Ru(CO)₂(tmm·H)(H₂)* + CO", "doubts": ["Its top is the highest structure on the lowest way through all that DFT's search calculated, and may be no true saddle.", "Some of these results are doubtful; see the notes after them."], "sort": "displacement of the fragment's CO", "lengths_at_its_top_Å": {"Ru–C, parting": 4.41, "Ru–H, forming": 3.71}, "barrier_eV": {"r²SCAN+rVV10": 1.5, "rev-vdW-DF2": 1.45, "optB88-vdW": 1.42, "HSE06-D3(BJ)": 1.43, "spread": "0.08 eV (5%)"}, "top_eV": {"r²SCAN+rVV10": 1.47, "rev-vdW-DF2": 1.42, "optB88-vdW": 1.37, "HSE06-D3(BJ)": 1.38, "ωB97M-V": 1.32, "spread": "0.15 eV (10%)"}, "desorption_barrier_of_the_by_product_eV": {"r²SCAN+rVV10": 0.1, "rev-vdW-DF2": 0.09, "optB88-vdW": 0.12, "HSE06-D3(BJ)": 0.1, "ωB97M-V": 0.1, "spread": "0.03 eV (30%)"}, "vibrations": "calculated", "log10_prefactor_per_second_at_250_C": 14.5, "notes_on_the_results": {"doubts": ["An approximate top stands in for its transition state, so its rate is rough.", "A stretch of that way, between two like minima, has no located saddle, and a higher one may lie there."]}}, "other_reactions": [{"equation": "Ru(CO)₃(tmm·H)* + H₂ → RuH(CO)₃* + tmm·H₂"}]}}, "comparison": {"about": "These are calculated steps on ideal slabs, and no forecast of whether or where a film grows, even where the methods agree. A rule that we built on such steps called 22 of 50 published cases of selective deposition rightly (44%), where always saying “no selectivity” gets 25. What follows comes from the same states as the rates above. The precursor's uptake is how often an empty site gains it for at least a second. Where the bound molecule stays that long, every collision is assumed to count, less any that a calculated saddle before that state turns back. Otherwise it's the collisions times the chance of its likeliest reaction that leaves its central atom there. It has a range where a product can fall back or carry that atom off, or where the whole molecule, if it ignored its neighbours, would fill most sites but leaves within a second, as the further step that uses that state up takes a second or no time. Where r²SCAN+rVV10 has a by-product leave within that second, its calculated exit is the further step, and gives no range.", "log10_of_the_precursor's_uptake_on_H-terminated Si_over_that_on_SiO₂": {"r²SCAN+rVV10": ["-6.1 to -3.5"], "rev-vdW-DF2": [-9.1, "-6.9 to -5.2", "-5.4 to -1.9"], "optB88-vdW": [-11.9, "-9.2 to -7.5", "-7.3 to -3.9"], "HSE06-D3(BJ)": [-9.6, "-7.3 to -5.8", "-5.8 to -2.4"], "ωB97M-V": [-10.5, -7.7, "-6.3 to -4.2"]}, "at_250_C": "By r²SCAN+rVV10, on H-terminated Si the precursor is taken up by reacting (Si–H* + Ru(tmm)(CO)₃ → Si–Ru(CO)₃(tmm·H)*), at under 10^-10 s⁻¹. On H-terminated Si the top is no saddle, so the rate is rough. On SiO₂ the precursor is taken up by reacting (O–H* + Ru(tmm)(CO)₃ → O–Ru(CO)₃(tmm·H)*), at about 10^-4 s⁻¹. Its calculated uptake is at least tenfold faster on SiO₂ by all 5 methods."}, "run_times": {"about": "Measured hours of all the calculations that this pair draws on, most of which other records share. A card is a GPU.", "programs": ["dft", "dft", "PET-MAD-S 1.6.0", "dft-python", "simple-dftd3 1.7"], "r²SCAN+rVV10": {"core_hours": 526.86, "card_hours": 0.11}, "rev-vdW-DF2": {"core_hours": 16.08}, "optB88-vdW": {"core_hours": 14.53}, "HSE06-D3(BJ)": {"core_hours": 36.79, "card_hours": 0.14}, "ωB97M-V": {"core_hours": 153.49, "card_hours": 0.37}, "searches, and other runs": {"core_hours": 209.71, "card_hours": 0.31}}}